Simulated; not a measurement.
{"title": "The residual resistivity of amorphous Ti60Al15C25", "composition, at.%": {"Ti": 60.0, "Al": 15.0, "C": 25.0}, "series": ["The residual resistivity of amorphous Ti–Al–C with Ti:Al about 4:1", "The residual resistivity of amorphous Ti–Al–C with about 25 at.% C"], "method": "The Kubo–Greenwood formula, summed by our own script on the levels and velocities of plane-wave PAW DFT in VASP 6.6.1, in r²SCAN, PBEsol and LDA, all on structures that PBEsol relaxed at 520 eV on 2×2×2 k-points. Each method has one self-consistent run on each cell, on 8 other inequivalent k-points, at 400 eV, with a Gaussian smearing of 0.1 eV and the PBE PAW datasets C, Al and Ti_pv. The runs have no spin, and no moments were tried. A periodic cell conducts perfectly by itself, so each one's conductivity, as a mean over directions, was summed with an added scattering rate η of 0.1 to 0.5 eV (a Lorentzian's half width), and fitted to 1/(ρ + aη) + cη. The result is the cells' mean ρ, and the extrapolation is our own. The atoms are at rest, so it leaves out phonons, as well as grain boundaries, surfaces, spin–orbit coupling and localisation beyond the cell.", "structures found by": "Three glasses of 140 atoms in a cube were quenched on the learned potential PET-MAD-XS, which has no spin, with every mass set to 40 u. Each random packing was held at 4200 K for 4 ps, cooled to 1260 K at a fixed volume, in 5 or 20 ps, and then further at zero pressure. The learned potential PET-MAD relaxed its atoms, and PBEsol then relaxed those and its volume. That is a far faster quench than any real one, and a deposited film may be less dense, differently ordered, partly crystalline or of several phases.", "our tests": "We haven't tested the size of the glass's cell, or the speed of its quench.", "lab check": "This method missed its lab check on glasses. r²SCAN (or PBEsol, for one with moments) was off by a factor of 1.5 on average, where our limit for passing is 1.35, against the measured resistivities of 14 amorphous alloys of transition metals with Si, Al or N. It was too low for 12 of them, and sevenfold too low for the richest in Si. It also put two of Ti with Si in the wrong order, among three pairs that differ only in composition. All were of two elements, only one had N, and none had Cu, Ru, Rh, Ir, B, C, O or two transition metals.", "results": {"r²SCAN": {"the residual resistivity, in µΩ·cm": 219, "the same from each cell alone, µΩ·cm": [225, 221, 213], "the same from η of 0.2 to 0.6 eV, µΩ·cm": 217, "states at the Fermi level, per eV and atom": 0.74}, "PBEsol": {"the residual resistivity, in µΩ·cm": 205, "the same from each cell alone, µΩ·cm": [210, 206, 198], "the same from η of 0.2 to 0.6 eV, µΩ·cm": 204, "states at the Fermi level, per eV and atom": 0.83}, "LDA": {"the residual resistivity, in µΩ·cm": 202, "the same from each cell alone, µΩ·cm": [207, 203, 196], "the same from η of 0.2 to 0.6 eV, µΩ·cm": 201, "states at the Fermi level, per eV and atom": 0.84}}, "the methods' range, as % of their mean": 8, "each element's rough share of the states at the Fermi level within the atoms' spheres, in r²SCAN, %": {"Ti": 96, "Al": 1, "C": 3}, "the relaxed cells, in PBEsol": {"density, g/cm³": 4.33, "shortest and typical distance from an atom of the first element to the nearest of the second, Å": {"Al–Al": [2.49, 2.72], "Al–C": [1.96, 2.73], "Al–Ti": [2.53, 2.66], "C–C": [1.43, 2.96], "C–Ti": [1.97, 2.06], "Ti–Ti": [2.38, 2.72]}}, "the first cell": {"vectors, Å": [[12.435, 0.0, 0.0], [0.0, 12.435, 0.0], [0.0, 0.0, 12.435]], "atoms, Å": [["C", 7.08, 4.86, 10.95], ["C", 11.94, 9.57, 3.94], ["C", 1.99, 0.01, 5.43], ["C", 6.33, 0.96, 10.68], ["C", 4.12, 4.95, 8.47], ["C", 0.89, 12.33, 9.31], ["C", 2.04, 6.0, 0.54], ["C", 12.09, 9.17, 11.53], ["C", 10.24, 4.79, 8.96], ["C", 4.69, 0.88, 0.48], ["C", 3.83, 1.14, 8.87], ["C", 9.24, 7.72, 10.99], ["C", 6.93, 3.44, 1.1], ["C", 4.21, 11.28, 3.6], ["C", 8.49, 0.97, 1.67], ["C", 10.93, 5.85, 3.36], ["C", 10.15, 3.41, 1.1], ["C", 1.26, 5.86, 8.93], ["C", 8.58, 2.09, 11.24], ["C", 3.33, 2.84, 2.74], ["C", 5.69, 12.22, 6.78], ["C", 9.17, 10.53, 6.08], ["C", 5.61, 3.56, 6.18], ["C", 9.21, 8.82, 3.81], ["C", 0.68, 3.0, 7.61], ["C", 7.58, 0.21, 4.91], ["C", 9.48, 9.86, 0.77], ["C", 8.94, 5.1, 5.3], ["C", 11.7, 6.09, 12.4], ["C", 9.58, 10.82, 10.12], ["C", 3.07, 10.95, 7.4], ["C", 3.08, 8.9, 3.02], ["C", 9.2, 7.9, 7.02], ["C", 6.85, 10.46, 2.48], ["C", 10.8, 2.74, 5.68], ["Al", 0.73, 10.4, 0.43], ["Al", 2.94, 9.04, 10.52], ["Al", 8.67, 1.56, 8.02], ["Al", 10.72, 11.82, 6.26], ["Al", 7.08, 3.75, 7.48], ["Al", 5.5, 7.13, 1.31], ["Al", 5.11, 8.79, 5.74], ["Al", 0.02, 0.13, 1.74], ["Al", 7.14, 10.42, 9.26], ["Al", 6.15, 9.6, 0.64], ["Al", 7.05, 0.96, 3.18], ["Al", 1.6, 2.81, 11.39], ["Al", 2.51, 5.0, 5.33], ["Al", 10.04, 0.5, 2.88], ["Al", 0.59, 6.35, 4.25], ["Al", 5.6, 7.82, 7.98], ["Al", 3.13, 11.71, 12.12], ["Al", 3.62, 4.25, 10.39], ["Al", 12.18, 9.23, 7.85], ["Al", 7.23, 5.28, 1.96], ["Al", 6.03, 6.8, 4.27], ["Ti", 7.61, 6.72, 11.84], ["Ti", 2.9, 6.84, 2.21], ["Ti", 1.51, 3.43, 3.49], ["Ti", 0.94, 6.65, 7.0], ["Ti", 2.99, 10.51, 5.17], ["Ti", 9.94, 1.44, 0.2], ["Ti", 8.57, 2.91, 2.29], ["Ti", 6.3, 1.58, 5.93], ["Ti", 12.1, 2.81, 1.74], ["Ti", 5.1, 9.3, 3.14], ["Ti", 3.05, 11.72, 9.38], ["Ti", 6.96, 2.86, 10.08], ["Ti", 10.42, 5.97, 10.77], ["Ti", 7.13, 4.13, 4.7], ["Ti", 12.21, 4.37, 8.93], ["Ti", 5.18, 11.83, 1.81], ["Ti", 4.56, 2.96, 7.98], ["Ti", 3.19, 6.68, 9.09], ["Ti", 1.78, 1.74, 8.89], ["Ti", 8.77, 6.53, 3.8], ["Ti", 3.23, 0.68, 3.91], ["Ti", 0.59, 0.43, 11.39], ["Ti", 10.72, 11.01, 11.93], ["Ti", 10.3, 3.99, 4.07], ["Ti", 9.07, 1.65, 5.24], ["Ti", 3.71, 0.43, 6.84], ["Ti", 9.71, 4.04, 6.97], ["Ti", 8.11, 7.82, 9.11], ["Ti", 10.61, 6.78, 8.1], ["Ti", 6.97, 1.5, 0.2], ["Ti", 11.13, 12.09, 9.34], ["Ti", 4.17, 3.03, 4.84], ["Ti", 8.51, 3.94, 12.14], ["Ti", 2.77, 4.13, 0.92], ["Ti", 5.79, 5.68, 9.55], ["Ti", 10.08, 5.51, 1.43], ["Ti", 11.49, 1.75, 7.37], ["Ti", 4.3, 1.62, 10.99], ["Ti", 5.58, 8.47, 10.59], ["Ti", 5.86, 0.52, 8.74], ["Ti", 5.71, 11.57, 11.32], ["Ti", 2.6, 11.01, 2.36], ["Ti", 11.58, 3.86, 12.05], ["Ti", 7.88, 6.29, 6.63], ["Ti", 0.47, 7.55, 9.87], ["Ti", 3.63, 6.7, 11.82], ["Ti", 2.65, 1.41, 1.27], ["Ti", 4.88, 5.46, 6.56], ["Ti", 10.45, 9.07, 5.47], ["Ti", 5.82, 11.44, 4.83], ["Ti", 4.25, 4.91, 3.12], ["Ti", 2.57, 9.0, 7.65], ["Ti", 1.05, 11.69, 7.22], ["Ti", 1.15, 5.45, 11.15], ["Ti", 7.79, 11.78, 6.8], ["Ti", 7.81, 8.84, 5.66], ["Ti", 11.03, 7.84, 3.08], ["Ti", 10.62, 8.13, 0.22], ["Ti", 8.31, 5.17, 9.29], ["Ti", 10.67, 10.31, 2.46], ["Ti", 12.39, 4.08, 5.97], ["Ti", 3.51, 9.13, 0.8], ["Ti", 1.07, 8.83, 2.76], ["Ti", 10.03, 2.87, 9.91], ["Ti", 5.06, 10.52, 7.64], ["Ti", 8.21, 8.74, 2.09], ["Ti", 0.7, 8.88, 5.47], ["Ti", 5.65, 4.48, 12.31], ["Ti", 10.65, 8.96, 10.05], ["Ti", 8.18, 11.46, 1.17], ["Ti", 1.0, 7.79, 0.14], ["Ti", 10.67, 6.33, 5.58], ["Ti", 8.35, 9.57, 11.42], ["Ti", 8.5, 10.91, 4.11], ["Ti", 3.0, 7.63, 4.81], ["Ti", 0.32, 5.62, 1.68], ["Ti", 11.98, 1.55, 4.46], ["Ti", 0.65, 10.4, 10.16], ["Ti", 0.47, 11.38, 4.32], ["Ti", 9.5, 9.92, 8.02], ["Ti", 1.72, 2.01, 6.04], ["Ti", 5.2, 2.5, 2.0], ["Ti", 8.36, 0.13, 10.43], ["Ti", 2.25, 4.36, 7.85]]}, "notes_on_the_results": {"doubts": ["Up to 4 of a cell's light atoms ended within 1.6 Å of another, and so are bonded to each other.", "A glass began to crystallise in its first quench, and was cooled again faster."]}, "run_times": ["melting and quenching, on the learned potential PET-MAD-XS, 3 runs (140 atoms): 1,092 to 1,496 s each on 4 vCPUs (AMD EPYC).", "relaxations with the learned potential PET-MAD, and not DFT, 3 runs (140 atoms): 24 to 77 s each on 4 vCPUs (AMD EPYC, Intel Xeon).", "PBEsol relaxation, in VASP, 8 runs (140 atoms): 494 to 5,357 s each on 32 vCPUs (AMD EPYC, Intel Xeon).", "r²SCAN single point with optical matrix elements, in VASP, 3 runs (140 atoms): 1,282 to 1,841 s each on 32 vCPUs (AMD EPYC, Intel Xeon).", "PBEsol single point with optical matrix elements, in VASP, 3 runs (140 atoms): 1,042 to 1,548 s each on 32 vCPUs (AMD EPYC, Intel Xeon).", "LDA single point with optical matrix elements, in VASP, 3 runs (140 atoms): 908 to 1,160 s each on 32 vCPUs (AMD EPYC)."]}